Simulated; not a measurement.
{"property": "XPS core-level shifts at a defect", "host": "α-Al₂O₃", "formula": "Al2O3", "space_group": "R-3c", "defect": "C on a site of Al next to an interstitial O", "symbol": "C_Al–O_i(-1)", "charge": -1, "series": ["Core-level shifts of C in α-Al₂O₃", "Core-level shifts of the host's atoms around a guest on a site of Al next to an interstitial O in α-Al₂O₃"], "method": "Every value is calculated by DFT, and not measured, in the plane-wave PAW program VASP 6.6.1. The cell has 190 sites, on a lattice from r²SCAN in our DFT code, with one mean-value k-point, a cutoff of 410 eV and the PAW files Al_GW, C and O. The start is the lowest state of this charge in an earlier search of many sites, shapes and spins, in r²SCAN and HSE06. Its relaxation is in the meta-GGA r²SCAN, as a closed shell. That state's bonds, charges and core levels are used to choose at most three atoms, within 5.5 Å of the defect. On that structure, r²SCAN, the screened hybrid HSE06 and the GGA PBEsol give each one's binding energy as the difference of two total energies (ΔSCF), without and with a whole core hole. Its electron leaves the cell, the valence electrons relax, and the atoms and the other core electrons are held. The hole has no spin, and there is no spin–orbit coupling. Such an energy holds a constant of the PAW file, so only its shift is given, from a reference in the same supercell. Our own code aligns each cell with the perfect one by its far atoms' core levels, and takes out the potential of a charged defect's images, as Kumagai and Oba's point charges (Phys. Rev. B 89, 195205) in the crystal's calculated static permittivity. Bader charges are from critic2, with the smooth valence density summed in the whole density's basins, so they can differ from all-electron ones. The warm-ups start from neutral atoms' density, which in a charged cell draws a harmless warning from VASP's mixer (BRMIX).", "definitions": "A positive shift is to a higher binding energy. It's that between two peaks of one sample, with one Fermi level, in the limit of few defects. A defect that moves the Fermi level also moves all the peaks together, which isn't counted. A charged defect's own potential is counted, with no screening by free carriers or by a nearby defect of the other sign. The initial-state part is from the Kohn–Sham core level in the ground state, and the screening part is the rest, which is negative where the electrons screen the hole better than at the reference. The final state is the one that an SCF with a closed shell reached, and there are no satellites, widths or intensities. Few atoms lie beside a dilute defect, so a shift doesn't show that its peak could be seen. A small v is a vacancy.", "lab_check": "This method missed its lab check, whose mark was a mean miss of 25%. On 36 shifts of a host's atom with one or two known bonds changed, r²SCAN's mean miss was 0.63 eV, or 56% of the measured shifts' mean size (59% in HSE06 and 52% in PBEsol). Of the 34 that were measured at 0.3 eV or more, it gave 33 the right sign and 1 almost no shift, but it gave the smaller shift of Si–H in silicon the wrong sign. All are lines of O, C, Si, Ge or As, so no metal's line was checked, and none was measured at a lone defect in a bulk crystal. They are of the same bond at a surface, at an interface or in a film, where its strain, screening and charge differ. Our shift was too large in 13 of the 14 where our defect was charged (mostly O–H), and too small in 15 of the 22 where it was neutral. On 6 shifts between two forms of a guest, mostly in heavily doped or implanted samples, r²SCAN's mean miss was 2.55 eV (89%), with every sign right. Most of that miss is from two shifts in SiO₂ between forms of opposite charge, which it made about 2.5 times too large.", "known_error": "In our tests in r²SCAN, a cell about twice as large moved 35 shifts at 16 charged defects by a mean 0.02 eV (1.5% of their mean size) and at most 0.08, and 12 shifts at 6 neutral ones by a mean 0.04 eV (6%) and at most 0.15, at a deep defect in silicon. A cutoff of 600 eV with harder PAW files for the light elements moved 20 shifts by a mean 0.01 eV (0.7%). Like atoms' core levels in the perfect cells differ by up to 0.04 eV, and mostly by under 0.01, so a shift of under 0.1 eV means little. Searching 61 defects again, with three times the random moves, found a lower state at 7 of their 183 stable charges (4%).", "notes": ["In our tests on a few gas molecules, the frozen core of this PAW file for Al put two Al 2p shifts a mean 0.15 eV (12%) off all-electron ΔSCF's in PySCF."], "lines": [{"line": "C 1s", "atom": "C2", "which": "the defect's own C", "neighbours_in_r²SCAN": "3 O at 1.17 to 1.41 Å", "Bader_charge_in_r²SCAN_e": 2.14, "against": "the line of C_Al(+1) in the same crystal", "note": "With the hole in the reference the lowest empty level lies only 0.16 eV in r²SCAN and 0.14 eV in PBEsol above the highest filled one, at this k-point. So some charge may have fallen towards that hole, or another final state may lie close by, and this shift is less sure.", "shift_eV": {"r²SCAN": -2.99, "HSE06": -3.04, "PBEsol": -2.82}, "agreement_between_methods": "The three methods agree on the sign. They span 0.22 eV, or 7% of their mean size.", "parts_in_r²SCAN_eV": {"initial_state": -2.99, "screening": 0.0}, "alignment_and_images_included_in_r²SCAN_eV": -0.62, "reference_sites_in_r²SCAN": [{"neighbours": "3 O at 1.30 Å", "Bader_charge_e": 2.31}]}, {"line": "O 1s", "atom": "O1", "which": "part of the defect itself, on no site of O's own or sharing one", "neighbours_in_r²SCAN": "1 C at 1.17 Å", "Bader_charge_in_r²SCAN_e": -1.13, "against": "the line of O in the perfect crystal", "shift_eV": {"r²SCAN": -0.11, "HSE06": -0.05, "PBEsol": -0.15}, "agreement_between_methods": "The three methods don't settle the sign, as at least one is within 0.1 eV of zero. They span 0.10 eV, or 97% of their mean size.", "parts_in_r²SCAN_eV": {"initial_state": -0.24, "screening": 0.13}, "alignment_and_images_included_in_r²SCAN_eV": -0.32, "reference_sites_in_r²SCAN": [{"neighbours": "4 Al at 1.86 to 1.97 Å", "Bader_charge_e": -1.67}]}, {"line": "Al 2p", "atom": "Al17", "which": "the Al whose bonds the defect changes most, or one of several such, which is on or near a site of its own, 3.2 Å from the nearest part of the defect", "neighbours_in_r²SCAN": "6 O at 1.82 to 2.20 Å", "Bader_charge_in_r²SCAN_e": 2.51, "against": "the line of Al in the perfect crystal", "shift_eV": {"r²SCAN": 0.12, "HSE06": 0.13, "PBEsol": 0.1}, "agreement_between_methods": "The three methods don't settle the sign, as at least one is within 0.1 eV of zero. They span 0.03 eV, or 26% of their mean size.", "parts_in_r²SCAN_eV": {"initial_state": 0.12, "screening": 0.0}, "alignment_and_images_included_in_r²SCAN_eV": -0.31, "reference_sites_in_r²SCAN": [{"neighbours": "6 O at 1.86 to 1.97 Å", "Bader_charge_e": 2.51}]}], "structure_in_r²SCAN": {"shape": "One O lies 0.67 Å from a 6-fold site of Al, with 1 C at 1.17 Å and 5 O at 2.10 to 2.54 Å. One C lies 0.87 Å from a 6-fold site of Al, with 3 O at 1.17 to 1.41 Å. Those two atoms are 1.17 Å apart.", "largest_force_eV_per_Å": 0.03, "triplet_above_the_closed_shell_at_this_structure_and_k_point_eV": 4.37, "nearest_and_most_shifted_atoms": {"columns": "atom, x, y and z (Å from the defect's middle), Bader charge (e), and initial-state shift (eV; Al 2p, C 1s and O 1s) from its own site in the perfect crystal, or for one of the defect's own atoms from its reference", "rows": ["O1 -0.480 0.155 -0.294 -1.13 -0.24", "C2 0.480 -0.155 0.295 +2.14 -2.99", "O3 1.677 0.145 -0.262 -1.46 +1.46", "O4 0.531 -0.958 1.447 -1.42 +1.86", "O5 -1.255 -1.778 -0.584 -1.62 -2.27", "O6 -1.459 2.009 -0.494 -1.60 -2.30", "O7 0.538 1.581 1.826 -1.62 -1.12", "Al8 2.111 1.670 0.942 +2.51 -0.15", "O9 -1.832 0.262 1.852 -1.64 -1.55", "Al10 2.151 -1.272 -1.397 +2.51 -0.04", "O11 1.160 -2.574 -0.532 -1.67 -0.26", "Al12 -0.381 -2.640 0.713 +2.51 -0.36", "Al13 -2.559 1.540 0.853 +2.51 -0.93", "O14 -1.959 0.114 -2.626 -1.67 -0.45", "Al15 -2.698 -1.153 -1.322 +2.51 -0.74", "Al16 -0.350 0.331 2.925 +2.51 -0.50", "Al17 2.117 1.637 -1.816 +2.51 +0.12", "O18 -3.565 2.941 -0.500 -1.66 -1.16", "O19 -1.022 -4.033 -0.446 -1.66 -0.94"]}, "references": {"C_Al(+1)": "One C lies 0.86 Å from a 6-fold site of Al, with 3 O at 1.30 Å."}, "primitive_cell_Å": ["-4.7596 0.0000 0.0000", "2.3798 -4.1219 0.0000", "-2.3798 1.3740 4.3321"], "supercell_matrix": [[-2, -3, -1], [0, 2, -1], [3, 0, -1]], "nearest_image_Å": 12.7}, "run_times": ["r²SCAN relaxation in VASP, with core levels and a triplet's single point, 2 runs (190 to 191 atoms): 694 to 695 s each on 16 vCPUs (AMD EPYC, Intel Xeon).", "r²SCAN relaxation of the perfect cell in VASP, with core levels and Bader charges (190 atoms): 284 s on 16 vCPUs (AMD EPYC).", "r²SCAN single point in VASP, and its Bader charges in critic2, 3 runs (190 to 191 atoms): 224 to 231 s each on 16 vCPUs (AMD EPYC).", "r²SCAN single points without a core hole and with each, in VASP, from a semilocal warm-up, 4 runs (190 to 191 atoms): 305 to 1,018 s each on 16 vCPUs (AMD EPYC).", "HSE06 single point without a core hole, in VASP, from a semilocal warm-up, 3 runs (190 to 191 atoms): 979 to 1,161 s each on 16 vCPUs (AMD EPYC).", "HSE06 single point with a core hole, in VASP, from a semilocal warm-up, 6 runs (190 to 191 atoms): 720 to 1,529 s each on 16 vCPUs (AMD EPYC, Intel Xeon).", "PBEsol single points without a core hole and with each, in VASP, from a semilocal warm-up, 4 runs (190 to 191 atoms): 150 to 368 s each on 16 vCPUs (AMD EPYC, Intel Xeon).", "PBEsol single point without a core hole, in VASP, from a semilocal warm-up (190 atoms): 63 s on 16 vCPUs (Intel Xeon)."]}